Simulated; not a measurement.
{"formula": "Na3Cr3TiS8", "space_group": "R-3m", "property": "refractive index and optical absorption", "method": {"name": "r²SCAN by independent particles, moved to HSE06's gap, without excitons, local fields, phonons or spin–orbit coupling", "program": "dft", "known_error": "We have no test on magnets, and in our tests on 54 other crystals with direct gaps over 1.2 eV, it missed the refractive index measured below the gap by 3% on average."}, "notes": ["In a magnet one shift for all transitions is crude, and those within an ion's own shell, which colour many such crystals, are missing. Its magnetic order, with its orbitals, has less symmetry than the given structure, and so adds to any difference between polarisations. Domains, or warmth, would average that part out.", "HSE06 can open a false gap in a magnetic chalcogenide, pnictide or intermetallic compound of V, Cr, Fe, Co or Ni that is really a metal, or make a real gap far too wide: in one of our tests three times the measured one.", "The onsets share the error of HSE06's gap. In our tests on 44 magnetic insulators of 3d metals, HSE06 missed the measured gap, mostly an edge of absorption, by 0.7 eV on average, and was usually too wide.", "The remaining notes are on the crystal's structure and ground state.", "r²SCAN can choose the wrong magnetic order, or give one to a crystal that really has none."], "caution": "Some of these results are doubtful; see the notes after them.", "structure": {"cell": {"a": 7.026, "c": 19.857}, "sites": [["Na", "9d", 0.5, 0, 0.5], ["Cr", "9e", 0.5, 0, 0], ["Ti", "3a", 0, 0, 0], ["S", "6c", 0, 0, 0.2668], ["S", "18h", 0.1652, 0.8348, 0.599]], "relaxed_in": "r²SCAN", "starting_structure": "a calculated one from the Alexandria database"}, "values": {"refractive_index_at_long_wavelengths": 2.73, "electronic_permittivity": 7.46, "refractive_index_at_589_nm": 2.73, "refractive_index_at_589_nm_by_polarisation": {"across c": 2.84, "along c": 2.65}, "birefringence_at_long_wavelengths": 0.468, "birefringence_at_589_nm": 0.26, "abbe_number": null, "onset_of_direct_absorption_at_1_per_μm_eV": 1.8, "onset_above_band_gap_eV": 0.03, "onset_of_direct_absorption_at_10_per_μm_eV": 1.9, "direct_absorption_at_589_nm_per_μm": 19, "efficiency_of_an_ideal_solar_cell_0.5_μm_thick_by_direct_absorption_percent": 26.8}, "ground_state": {"method": "r²SCAN", "program": "dft", "energy_above_hull_meV_per_atom": 7, "magnetic_order": "antiferromagnetic"}, "notes_on_the_results": {"notes": ["Every transition is moved up by 0.66 eV, which makes the least direct gap 1.78 eV, as in HSE06. That is also its band gap.", "The transition across r²SCAN's least direct gap is weak: its Kane energy 2|p|²/m is 0.10 eV, as a mean over polarisations (0.15 across c and 0.00 along c). The first transition at that point whose mean Kane energy is 1 eV or more lies 1.74 eV higher.", "Some polarisation reaches 1 per μm at 1.79 eV, and at 2.22 eV all of them do, a spread of 0.43 eV. By axis, it is first reached at 1.80 eV across c and 2.22 eV along c.", "Up to 9 eV, the mean ε₂, smoothed by 0.1 eV, has peaks of 4.9 at 2.0 eV, 8.3 at 3.7 eV and 9.7 at 4.7 eV.", "Light of 589 nm lies above the direct gap, so the index there is the real part of a complex one, which we haven't tested and which can change fast with the wavelength. The mean index doesn't rise from 656 nm to 486, where it is 3.64 and 2.85, so it has no Abbe number.", "Sunlight (AM1.5G) offers 20.3 mA/cm² above the band gap of 1.78 eV, of which a film 500 nm thick on a mirror, with no reflection at its front, absorbs 19.7. With only the radiative loss of a perfect absorber with that gap, a film's efficiency would be 26.8%.", "The order of its spins splits polarisations that the given structure makes alike, so the spread of the onsets is unsure, and the birefringence may owe something to that order.", "The remaining notes are on the crystal's structure and ground state.", "In its magnetic order, a distortion strains the crystal by up to 0.2% and shifts atoms by up to 0.02 Å, which is averaged out in the structure that is given.", "Without a U, the gap in r²SCAN of a compound with moments on an open d shell can be several times too narrow."]}, "run_times": {"this_property": ["HSE06 single point with band energies (30 atoms, 18 k-points, bands at 6 k-points, spin-polarised): 1.9 min on 32 vCPUs (Intel Xeon).", "r²SCAN single point with independent-particle optics (30 atoms, 100 k-points, 280 bands, k·p interpolation between the k-points, spin-polarised): 5.8 min on 16 vCPUs (Intel Xeon).", "r²SCAN single point with independent-particle optics (30 atoms, 100 k-points, 1 k-point for the optics, 81 empty bands, spin-polarised): 2.6 min on 16 vCPUs (Intel Xeon).", "Together these used 3.2 vCPU-hours."]}}